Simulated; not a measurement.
{"formula": "C22H26F4I2N4O2", "space_group": "P-1", "property": "orbital make-up of the electronic states", "method": {"name": "r²SCAN+rVV10, with Löwdin's projections of the states", "program": "our DFT code", "known_error": "In our tests on 61 crystals, our DFT code and VASP agreed within 0.05 eV on a centre and 1 point on a share nine times in ten, but another choice of orbitals often changes a share by 10 to 60% of itself, and typically moves a centre by 0.1 eV, or by 0.3 for an early metal's d and 0.7 for a metal's p."}, "notes": ["Our DFT code projects the states on free atoms' orbitals, made orthogonal by Löwdin's method, and our own script averages over energy, so counts and shares are approximate.", "A shell's centre is the mean energy of the middle 80% of its filled states, over all its element's atoms, and its marks are the means around their 10% and 90% points. Its count includes its share of the bonds, so a formally empty shell has one too.", "Energies are from the valence-band top, and states are counted down to −12 eV. A shell may have gaps between its marks, so its centre is a mean and needn't be a level. Weight in a distant band can pull a mark far out, and the centre too.", "The shares of the highest filled and the lowest empty state are means over any states that are degenerate with them. Those within 0.3 eV can differ, since a flatter band nearby can outweigh that state.", "The rest of the states lies in shells that aren't named, such as most elements' outer s, or in no orbital, as between the atoms.", "These states are calculated without spin–orbit coupling, which would split I 5p.", "The remaining notes are on the crystal's structure and ground state.", "In a crystal of molecules, the gap in r²SCAN+rVV10 was typically 35 to 45% narrower than by G₀W₀ in our tests.", "With spin–orbit coupling a gap in r²SCAN+rVV10 is usually too narrow, so it needn't be nearer the real one than the gap without."], "caution": "Some of these results are doubtful; see the notes after them.", "structure": {"cell": {"a": 4.834, "b": 5.032, "c": 24.199, "alpha": 86.18, "beta": 83.94, "gamma": 88.53}, "sites": [["C", "2i", 0.0275, 0.5105, 0.3841], ["C", "2i", 0.0553, 0.0962, 0.9756], ["C", "2i", 0.1467, 0.2436, 0.4038], ["C", "2i", 0.2223, 0.7886, 0.2081], ["C", "2i", 0.2708, 0.3103, 0.6848], ["C", "2i", 0.3164, 0.2642, 0.4528], ["C", "2i", 0.3014, 0.5757, 0.1758], ["C", "2i", 0.3682, 0.5663, 0.7671], ["C", "2i", 0.3593, 0.8232, 0.2544], ["C", "2i", 0.4145, 0.9927, 0.4755], ["C", "2i", 0.4313, 0.3581, 0.7323], ["H", "2i", -0.0241, 0.1052, 0.4154], ["H", "2i", 0.0603, 0.9256, 0.1958], ["H", "2i", 0.0968, 0.3975, 0.5815], ["H", "2i", 0.1929, 0.651, 0.3694], ["H", "2i", 0.1871, 0.7096, 0.6698], ["H", "2i", 0.192, 0.3647, 0.4861], ["H", "2i", 0.2031, 0.7101, 0.7591], ["H", "2i", 0.2026, 0.5446, 0.1386], ["H", "2i", 0.2776, 0.1576, 0.3695], ["H", "2i", 0.2329, 0.8678, 0.4882], ["H", "2i", 0.308, 0.9886, 0.2803], ["H", "2i", 0.4964, 0.3906, 0.4401], ["H", "2i", 0.4636, 0.1069, 0.5583], ["O", "2i", 0.2524, 0.0822, 0.6691], ["N", "2i", 0.1449, 0.5212, 0.6607], ["N", "2i", 0.4978, 0.5987, 0.812], ["I", "2i", 0.2506, 0.8833, 0.9049], ["F", "2i", 0.1572, 0.7521, 0.0412], ["F", "2i", 0.2427, 0.2555, 0.9927]], "relaxed_in": "r²SCAN+rVV10", "starting_structure": "a measured one from the Crystallography Open Database"}, "values": {"filled_shells": {"C 2p": {"electrons_per_atom": 2.7, "centre_eV": -5.01, "lower_mark_eV": -9.5, "upper_mark_eV": -1.6}, "H 1s": {"electrons_per_atom": 0.7, "centre_eV": -5.35, "lower_mark_eV": -10.0, "upper_mark_eV": -2.2}, "O 2p": {"electrons_per_atom": 4.7, "centre_eV": -2.94, "lower_mark_eV": -6.7, "upper_mark_eV": -0.8}, "N 2p": {"electrons_per_atom": 3.7, "centre_eV": -4.49, "lower_mark_eV": -10.1, "upper_mark_eV": -0.6}, "I 5p": {"electrons_per_atom": 4.9, "centre_eV": -0.64, "lower_mark_eV": -3.4, "upper_mark_eV": -0.1}, "F 2p": {"electrons_per_atom": 5.2, "centre_eV": -5.59, "lower_mark_eV": -9.1, "upper_mark_eV": -3.2}}, "shares_within_0.3_eV_of_the_valence_band_top_percent": {"I 5p": 71, "C 2p": 10, "N 2p": 10, "F 2p": 3, "O 2p": 2, "H 1s": 1, "the rest": 4}, "shares_within_0.3_eV_of_the_conduction_band_bottom_percent": {"C 2p": 74, "N 2p": 12, "O 2p": 7, "H 1s": 1, "I 5p": 1, "the rest": 4}, "shares_of_the_highest_filled_state_percent": {"I 5p": 89, "C 2p": 4, "N 2p": 3, "F 2p": 2, "the rest": 1}, "shares_of_the_lowest_empty_state_percent": {"C 2p": 76, "N 2p": 11, "O 2p": 7, "H 1s": 1, "the rest": 4}}, "ground_state": {"method": "r²SCAN+rVV10", "program": "our DFT code", "energy_above_hull_meV_per_atom": 264, "magnetic_order": "none"}, "notes_on_the_results": {"notes": ["What a shell has below the lowest energy that is counted, as in the 2s bands of N, O and F, is left out, so its count can be short. That limit may run through a band here, so the marks and centres of N 2p may depend on it.", "The remaining notes are on the crystal's structure and ground state.", "Its volume ends 5% smaller than in the measured structure from which it began. The calculation leaves out thermal and zero-point expansion."]}, "run_times": {"this_property": ["Our DFT code, r²SCAN+rVV10 single point with density of states (60 atoms, 75 k-points, 396-point k-mesh for the density of states): 4.1 min on 16 vCPUs (Intel Xeon)."]}}